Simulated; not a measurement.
{"formula": "WMoS4", "space_group": "Amm2", "property": "point defect", "of": {"defect": "Mo on W's site"}, "method": {"name": "HSE06 supercell at one k-point, with the atoms held where r²SCAN+rVV10 left them after a search in PBEsol, and corrected for its size", "program": "VASP 6.6.1, with our DFT code for the band gap and the permittivities, and pydefect 0.10.1 for the correction", "known_error": "This sort of defect wasn't checked systematically, but donors' levels deeper than 0.1 eV were 0.3 eV from measured ones on average, and anion vacancies' 0.5 eV."}, "notes": ["Charges from +2 to −2 were calculated, in a supercell of 54 atoms whose images lie 9.5 Å apart. There, at one mean-value k-point, away from Γ, VASP relaxed 13 defect structures with PBEsol, and then, with r²SCAN+rVV10, the best at each charge that the defect held. A relaxation stops, often at its first step in the second functional, once it is predicted to gain under 4 meV more in the first or 8 meV in the second, and that gain is counted. One that runs out of steps may have up to 50 meV left. The size correction (after Kumagai and Oba) uses a static permittivity of 5.3 to 14.0 by axis.", "Where Mo has a partly filled d or f shell, its levels are less sure, since its structures and spins are r²SCAN's, and a hybrid too can misplace such a shell.", "An electron that might trap itself beside it wasn't sought. Only the nearest neighbours are listed, so longer bonds may be left out.", "The remaining notes are on the crystal's structure and ground state.", "The gap in r²SCAN+rVV10 is typically 20 to 30% too narrow, by our tests."], "caution": "The crystal's structure or ground state is in some doubt; see the notes after the results.", "values": {"host_band_gap_eV": 1.53, "stable_charges": [0], "transition_levels": []}, "structure": {"cell": {"a": 3.179, "b": 12.642, "c": 5.488}, "sites": [["W", "2a", 0, 0, 0], ["Mo", "2b", 0.5, 0, 0.4978], ["S", "4d", 0, 0.1233, 0.3319], ["S", "4e", 0.5, 0.1231, 0.8329]], "relaxed_in": "r²SCAN+rVV10", "starting_structure": "a calculated one from the Open Quantum Materials Database"}, "ground_state": {"method": "r²SCAN+rVV10", "program": "our DFT code", "energy_above_hull_meV_per_atom": 3, "magnetic_order": "none"}, "notes_on_the_results": {"notes": ["VASP then ran HSE06 on one of the defect's structures and on the perfect cell, with the atoms held. Those are the states that were stable in r²SCAN or might become so, and the hybrid hasn't tested any other charge. The valence-band top is the perfect cell's highest level, moved by r²SCAN's step from its k-point to the true top, and the gap of 1.5 eV is HSE06's by our DFT code. These values leave out spin–orbit coupling, which narrows the ground state's gap by 0.04 eV.", "The defect is neutral at every Fermi level, with no level found in the gap. No positive state was found to be stable in the gap. No negative state was found to be stable in the gap.", "Counting from the valence-band top, the study from r²SCAN+rVV10's energies, in the same gap, has no level in the gap.", "At a charge of 0, it has 6 S at 2.40 Å, where W had 6 S at 2.40 Å.", "The remaining notes are on the crystal's structure and ground state.", "The crystal's relaxation moved far from the starting structure."]}, "run_times": {"this_property": ["Our DFT code, r²SCAN single point, 2 runs (6 atoms): 4 s (105 k-points) and 7 s (324 k-points) on 4 vCPUs (AMD EPYC).", "Our DFT code, r²SCAN single point with band energies, 4 runs (6 atoms): from 5 s (105 k-points, bands at 39 k-points) to 9 s (243 k-points, bands at 4 k-points) on 4 vCPUs (AMD EPYC), summing to 31 s.", "Our DFT code, HSE06 single point with band energies (6 atoms, 150 k-points, bands at 4 k-points): 50 s on 16 vCPUs (AMD EPYC).", "Our DFT code, r²SCAN DFPT Γ-point phonons, permittivity and Born charges with their ground state (6 atoms, 168 k-points, further k-points of its own for the field's response): 18 s on 16 vCPUs (AMD EPYC).", "pydefect, finite-size charge corrections, 13 runs: 2 to 3 s each on 4 vCPUs, summing to 30 s.", "Its runs, timed or not, include those on the perfect crystal, and the semilocal search for the defect's structures."]}}